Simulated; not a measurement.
{"formula": "Lu3Ga5O12", "space_group": "Ia-3d", "property": "point defect", "of": {"defect": "Zr on Lu's site"}, "method": {"name": "HSE06 supercell at one k-point, with the atoms held where r²SCAN left them after a search in PBEsol, and corrected for its size", "program": "VASP 6.6.1, with our DFT code for the band gap and the permittivities, and pydefect 0.10.1 for the correction"}, "notes": ["Charges from +1 to −1 were calculated, in a supercell of 80 atoms whose images lie 10.5 Å apart. There, at one mean-value k-point, away from Γ, VASP relaxed eleven defect structures with PBEsol, and then, with r²SCAN, the best at each charge that the defect held. A relaxation stops, often at its first step in the second functional, once it is predicted to gain under 4 meV more in the first or 8 meV in the second, and that gain is counted. One that runs out of steps may have up to 50 meV left. The size correction (after Kumagai and Oba) uses a static permittivity of 13.2.", "Only the nearest neighbours are listed, so longer bonds may be left out.", "The remaining notes are on the crystal's structure and ground state.", "The gap in r²SCAN is typically 20 to 30% too narrow, by our tests."], "caution": "Some of these results are doubtful; see the notes after them.", "values": {"host_band_gap_eV": 5.2, "stable_charges": [1, 0], "further_charges_may_be_stable": true, "transition_levels": [{"charges": "+1/0", "above_valence_band_eV": null, "below_conduction_band_eV": null}]}, "structure": {"cell": {"a": 12.172}, "sites": [["Lu", "24c", 0.125, 0, 0.25], ["Ga", "16a", 0, 0, 0], ["Ga", "24d", 0.375, 0, 0.25], ["O", "96h", 0.0266, 0.0569, 0.6505]], "relaxed_in": "r²SCAN", "starting_structure": "a calculated one from the Materials Project"}, "ground_state": {"method": "r²SCAN", "program": "our DFT code", "energy_above_hull_meV_per_atom": 0, "magnetic_order": "none"}, "notes_on_the_results": {"notes": ["VASP then ran HSE06 on two of the defect's structures and on the perfect cell, with the atoms held. Those are the states that were stable in r²SCAN or might become so, with any other spin that lay lowest in PBEsol but that neither of the two could hold, and the hybrid hasn't tested any other charge. The valence-band top is the perfect cell's highest level, moved by r²SCAN's step from its k-point to the true top, and the gap of 5.2 eV is HSE06's by our DFT code.", "As the Fermi level rises through the gap, the defect's charge goes from +1 to 0. (+1/0) isn't settled: at a charge of 0, the study in r²SCAN, with self-interaction taken out, traps its electron, and the hybrid binds it less than that study does, and by under 0.6 eV if at all, on a structure from that study. It isn't known whether the defect can turn negative.", "Counting from the valence-band top, the study from r²SCAN's energies, in the same gap, has (+1/0) at 4.45 eV. That study's energy at a charge of 0 isn't plain r²SCAN's, whose self-interaction tends to spread a carrier. The trapped electron's energy is taken from its orbital, as calculated in the same structure without that carrier.", "At a charge of +1, it has 8 O at 2.21 to 2.31 Å, where Lu had 8 O at 2.31 to 2.39 Å.", "With self-interaction taken out, the study in r²SCAN traps an electron 0.75 eV from the conduction-band bottom, at a charge of 0. Methods can differ by half an eV or more on such a carrier, even on one structure.", "Where Zr has a partly filled d or f shell, its levels are less sure, since its structures and spins come from semilocal functionals, and a hybrid too can misplace such a shell. At a charge of −1 the extra electrons spread widely from each of the search's usual starting structures that settled in PBEsol, whose conduction band lies too low. So four distorted starting structures were relaxed again at a k-point where that band lies 1.17 eV higher. The lowest structure that kept those electrons localised was relaxed in r²SCAN at the usual k-point, and kept them there too.", "These further numbers aren't settled. A state at a charge of 0 isn't counted, since a carrier is bound less than in r²SCAN with its self-interaction taken out. If it is counted, then by HSE06's own states, at +1 and 0, (+1/0) lies 0.26 eV below the conduction-band bottom.", "No starting structure put a second electron into the first one's distortion, so a state with two may lie lower than any here, which would deepen its level or add one.", "HSE06 often makes so wide a gap too narrow, by a few tenths of an eV or, in the widest, by over 2 eV, so levels may lie further from one edge or both than is given, and one just inside the true gap may be missed."], "on_the_method": {"known_error": "Twenty donors' levels were 0.13 eV from measured ones on average, but the eight deeper than 0.1 eV were 0.3 off and the worst 1.2."}}, "run_times": {"this_property": ["Our DFT code, r²SCAN single point (80 atoms, 3×3×3 k-mesh): 17 s on 16 vCPUs (AMD EPYC).", "Our DFT code, HSE06 single point (80 atoms, 2×2×2 k-mesh): 3.9 min on 32 vCPUs (AMD EPYC).", "Our DFT code, r²SCAN single point with band energies (80 atoms, 3×3×3 k-mesh, bands at 4 k-points): 20 s on 16 vCPUs (AMD EPYC).", "Our DFT code, r²SCAN DFPT Γ-point phonons, permittivity and Born charges with their ground state (80 atoms, 3×3×3 k-mesh, further k-points of its own for the field's response): 8.7 min on 16 vCPUs (AMD EPYC).", "pydefect, finite-size charge corrections, 18 runs: 2 to 3 s each on 4 vCPUs, summing to 37 s.", "Its runs, timed or not, include those on the perfect crystal, and the semilocal search for the defect's structures."]}}